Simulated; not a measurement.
{"property": "XPS core-level shifts at a defect", "host": "Hf₀.₅Zr₀.₅O₂ in hafnia's polar orthorhombic form, with Hf and Zr in alternate (001) planes", "formula": "HfZrO4", "space_group": "Pc", "defect": "a vacancy of Hf", "symbol": "v_Hf(-2)", "charge": -2, "series": ["Core-level shifts of the host's atoms around native defects in Hf₀.₅Zr₀.₅O₂ in hafnia's polar orthorhombic form, with Hf and Zr in alternate (001) planes"], "method": "Every value is calculated by DFT, and not measured, in the plane-wave PAW program VASP 6.6.1. The cell has 144 sites, on a lattice from r²SCAN in our DFT code, with one mean-value k-point, a cutoff of 410 eV and the PAW files Hf_sv_GW, O and Zr_sv. The start is the lowest state of this charge in an earlier search of many sites, shapes and spins, in r²SCAN and HSE06. Its relaxation is in the meta-GGA r²SCAN, as a closed shell. That state's bonds, charges and core levels are used to choose at most three atoms, within 5.5 Å of the defect. On that structure, r²SCAN, the screened hybrid HSE06 and the GGA PBEsol give each one's binding energy as the difference of two total energies (ΔSCF), without and with a whole core hole. Its electron leaves the cell, the valence electrons relax, and the atoms and the other core electrons are held. The hole has no spin, and there is no spin–orbit coupling. Such an energy holds a constant of the PAW file, so only its shift is given, from a reference in the same supercell. Our own code aligns each cell with the perfect one by its far atoms' core levels, and takes out the potential of a charged defect's images, as Kumagai and Oba's point charges (Phys. Rev. B 89, 195205) in the crystal's calculated static permittivity. Bader charges are from critic2, with the smooth valence density summed in the whole density's basins, so they can differ from all-electron ones. The warm-ups start from neutral atoms' density, which in a charged cell draws a harmless warning from VASP's mixer (BRMIX).", "definitions": "A positive shift is to a higher binding energy. It's that between two peaks of one sample, with one Fermi level, in the limit of few defects. A defect that moves the Fermi level also moves all the peaks together, which isn't counted. A charged defect's own potential is counted, with no screening by free carriers or by a nearby defect of the other sign. The initial-state part is from the Kohn–Sham core level in the ground state, and the screening part is the rest, which is negative where the electrons screen the hole better than at the reference. The final state is the one that an SCF with a closed shell reached, and there are no satellites, widths or intensities. Few atoms lie beside a dilute defect, so a shift doesn't show that its peak could be seen. A small v is a vacancy.", "lab_check": "This method missed its lab check, whose mark was a mean miss of 25%. On 36 shifts of a host's atom with one or two known bonds changed, r²SCAN's mean miss was 0.63 eV, or 56% of the measured shifts' mean size (59% in HSE06 and 52% in PBEsol). Of the 34 that were measured at 0.3 eV or more, it gave 33 the right sign and 1 almost no shift, but it gave the smaller shift of Si–H in silicon the wrong sign. All are lines of O, C, Si, Ge or As, so no metal's line was checked, and none was measured at a lone defect in a bulk crystal. They are of the same bond at a surface, at an interface or in a film, where its strain, screening and charge differ. Our shift was too large in 13 of the 14 where our defect was charged (mostly O–H), and too small in 15 of the 22 where it was neutral. On 6 shifts between two forms of a guest, mostly in heavily doped or implanted samples, r²SCAN's mean miss was 2.55 eV (89%), with every sign right. Most of that miss is from two shifts in SiO₂ between forms of opposite charge, which it made about 2.5 times too large.", "known_error": "In our tests in r²SCAN, a cell about twice as large moved 35 shifts at 16 charged defects by a mean 0.02 eV (1.5% of their mean size) and at most 0.08, and 12 shifts at 6 neutral ones by a mean 0.04 eV (6%) and at most 0.15, at a deep defect in silicon. A cutoff of 600 eV with harder PAW files for the light elements moved 20 shifts by a mean 0.01 eV (0.7%). Like atoms' core levels in the perfect cells differ by up to 0.04 eV, and mostly by under 0.01, so a shift of under 0.1 eV means little. Searching 61 defects again, with three times the random moves, found a lower state at 7 of their 183 stable charges (4%).", "notes": ["In our tests on a few gas molecules, this PAW file for Hf, with its frozen core, made Hf 4f shifts from the HfO₂ molecule's line about 0.3 eV (19%) larger than all-electron ΔSCF's in PySCF."], "lines": [{"line": "O 1s", "atom": "O1", "which": "the O whose bonds the defect changes most, or one of several such, which is on or near a site of its own, 1.7 Å from the nearest part of the defect", "neighbours_in_r²SCAN": "1 O at 1.48 Å and 1 Zr at 2.13 Å", "Bader_charge_in_r²SCAN_e": -0.63, "against": "the line of O on the same kind of site in the perfect crystal", "shift_eV": {"r²SCAN": 1.12, "HSE06": 1.19, "PBEsol": 1.03}, "shift_from_the_mean_line_of_all_its_sites_eV": {"r²SCAN": 0.9, "HSE06": 0.95, "PBEsol": 0.8}, "agreement_between_methods": "The three methods agree on the sign. They span 0.16 eV, or 14% of their mean size.", "parts_in_r²SCAN_eV": {"initial_state": 1.01, "screening": 0.11}, "alignment_and_images_included_in_r²SCAN_eV": -0.48, "reference_sites_in_r²SCAN": [{"share": 0.25, "neighbours": "2 Hf at 2.12 to 2.24 Å and 2 Zr at 2.15 to 2.26 Å", "Bader_charge_e": -1.34, "shift_from_the_mean_eV": 0.21}, {"share": 0.25, "neighbours": "2 Hf at 2.13 to 2.25 Å and 2 Zr at 2.13 to 2.26 Å", "Bader_charge_e": -1.34, "shift_from_the_mean_eV": 0.23}, {"is_this_atom's": true, "share": 0.25, "neighbours": "2 Hf at 2.04 to 2.13 Å and 1 Zr at 2.17 Å", "Bader_charge_e": -1.32, "shift_from_the_mean_eV": -0.22}, {"share": 0.25, "neighbours": "2 Zr at 2.04 to 2.16 Å and 1 Hf at 2.13 Å", "Bader_charge_e": -1.32, "shift_from_the_mean_eV": -0.22}]}, {"line": "Hf 4f", "atom": "Hf17", "which": "the Hf whose bonds the defect changes most, or one of several such, which is on or near a site of its own, 3.9 Å from the nearest part of the defect", "neighbours_in_r²SCAN": "6 O at 2.01 to 2.22 Å", "Bader_charge_in_r²SCAN_e": 2.61, "against": "the line of Hf in the perfect crystal", "shift_eV": {"r²SCAN": -0.15, "HSE06": -0.12, "PBEsol": -0.14}, "agreement_between_methods": "The three methods agree on the sign. They span 0.03 eV, or 22% of their mean size.", "parts_in_r²SCAN_eV": {"initial_state": -0.15, "screening": 0.0}, "alignment_and_images_included_in_r²SCAN_eV": -0.46, "reference_sites_in_r²SCAN": [{"neighbours": "7 O at 2.04 to 2.25 Å", "Bader_charge_e": 2.66}]}, {"line": "O 1s", "atom": "O2", "which": "of the O at and around the defect, the one with the largest initial-state shift, which is on or near a site of its own, 2.1 Å from the nearest part of the defect", "neighbours_in_r²SCAN": "1 O at 1.48 Å, 1 Hf at 2.13 Å and 2 Zr at 2.27 to 2.76 Å", "Bader_charge_in_r²SCAN_e": -0.77, "against": "the line of O on the same kind of site in the perfect crystal", "shift_eV": {"r²SCAN": 1.81, "HSE06": 1.81, "PBEsol": 1.8}, "shift_from_the_mean_line_of_all_its_sites_eV": {"r²SCAN": 1.59, "HSE06": 1.57, "PBEsol": 1.57}, "agreement_between_methods": "The three methods agree on the sign. They span 0.01 eV, or 1% of their mean size.", "parts_in_r²SCAN_eV": {"initial_state": 1.78, "screening": 0.03}, "alignment_and_images_included_in_r²SCAN_eV": -0.47, "reference_sites_in_r²SCAN": [{"share": 0.25, "neighbours": "2 Hf at 2.12 to 2.24 Å and 2 Zr at 2.15 to 2.26 Å", "Bader_charge_e": -1.34, "shift_from_the_mean_eV": 0.21}, {"share": 0.25, "neighbours": "2 Hf at 2.13 to 2.25 Å and 2 Zr at 2.13 to 2.26 Å", "Bader_charge_e": -1.34, "shift_from_the_mean_eV": 0.23}, {"is_this_atom's": true, "share": 0.25, "neighbours": "2 Hf at 2.04 to 2.13 Å and 1 Zr at 2.17 Å", "Bader_charge_e": -1.32, "shift_from_the_mean_eV": -0.22}, {"share": 0.25, "neighbours": "2 Zr at 2.04 to 2.16 Å and 1 Hf at 2.13 Å", "Bader_charge_e": -1.32, "shift_from_the_mean_eV": -0.22}]}], "structure_in_r²SCAN": {"shape": "A 7-fold site of Hf is empty. Of the host's other atoms, these have drawn together: O–O from 2.72 to 1.48 Å. Of the host's other atoms, these have drawn apart: O–Hf from 2.14 to 3.18 Å.", "largest_force_eV_per_Å": 0.04, "triplet_above_the_closed_shell_at_this_structure_and_k_point_eV": 3.11, "nearest_and_most_shifted_atoms": {"columns": "atom, x, y and z (Å from the defect's middle), Bader charge (e), and initial-state shift (eV; Hf 4f, O 1s and Zr 3d) from its own site in the perfect crystal, or for one of the defect's own atoms from its reference", "rows": ["O1 0.008 1.463 -0.827 -0.63 +1.01", "O2 1.474 1.249 -0.893 -0.77 +1.78", "O3 -1.530 -1.023 1.302 -1.25 -1.04", "O4 1.221 -1.506 -1.375 -1.29 -0.92", "O5 1.315 -1.462 1.366 -1.27 -0.92", "O6 -1.730 -1.154 -1.393 -1.26 -0.85", "O7 0.508 0.949 2.280 -1.23 -0.88", "O8 -2.116 1.740 1.816 -1.32 -0.18", "Zr9 -0.326 -2.241 2.459 +2.66 -0.50", "Zr10 -0.325 -2.298 -2.464 +2.67 -0.45", "Zr11 2.242 -0.012 2.543 +2.65 -0.64", "Zr12 2.243 -0.070 -2.570 +2.67 -0.23", "Hf13 2.580 -2.293 -0.007 +2.65 -0.55", "Hf14 -2.619 -2.308 0.009 +2.65 -0.57", "O15 -0.895 -3.400 -0.708 -1.32 -0.35", "O16 0.591 1.001 -3.427 -1.30 -0.38", "Hf17 -2.754 2.746 0.105 +2.61 -0.15"]}, "primitive_cell_Å": ["0.0000 5.0511 0.0000", "-0.0077 0.0000 5.0781", "5.2654 0.0000 -0.0080"], "supercell_matrix": [[-2, 1, -1], [1, -2, -1], [-1, -2, 1]], "nearest_image_Å": 12.5}, "run_times": ["r²SCAN relaxation in VASP, with core levels and a triplet's single point (143 atoms): 949 s on 16 vCPUs (AMD EPYC).", "r²SCAN relaxation of the perfect cell in VASP, with core levels (144 atoms): 748 s on 16 vCPUs (AMD EPYC).", "r²SCAN single point in VASP, and its Bader charges in critic2, 2 runs (143 to 144 atoms): 177 to 243 s each on 16 vCPUs (AMD EPYC, Intel Xeon).", "r²SCAN single points without a core hole and with each, in VASP, from a semilocal warm-up, 3 runs (143 to 144 atoms): 438 to 1,071 s each on 16 vCPUs (AMD EPYC).", "HSE06 single point without a core hole, in VASP, from a semilocal warm-up, 2 runs (143 to 144 atoms): 899 to 1,276 s each on 16 vCPUs (AMD EPYC, Intel Xeon).", "HSE06 single point with a core hole, in VASP, from a semilocal warm-up, 8 runs (143 to 144 atoms): 953 to 1,704 s each on 16 vCPUs (AMD EPYC, Intel Xeon).", "PBEsol single points without a core hole and with each, in VASP, from a semilocal warm-up, 3 runs (143 to 144 atoms): 208 to 477 s each on 16 vCPUs (AMD EPYC).", "PBEsol single point without a core hole, in VASP, from a semilocal warm-up (144 atoms): 122 s on 16 vCPUs (AMD EPYC)."]}